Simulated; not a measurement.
{"formula": "Ru5GeSi4", "space_group": "P4/mmm", "property": "relaxed structure and formation energy", "method": {"name": "r²SCAN", "program": "dft", "known_error": "On alloys and other crystals with few anions or none in our tests, it missed measured formation enthalpies by 0.05 eV per atom and volumes by 1.5% on average. Its competing phases and elements may have used any of our builds. Put on one zero, their energies agreed within 0.13 meV per atom in nine of ten, but about one magnetic run in fifty ended in another state."}, "notes": ["A learned potential took the relaxation's first steps, and DFT finished it. No distortion of lower symmetry was looked for, except any that an order of spins or orbitals brings, so the crystal may be unstable against one.", "The hull is built from a list of measured and predicted phases of these elements, in the same method. Most of those were relaxed by a learned potential and then loosely by DFT, which in a few left the potential's cell as it was.", "In our tests the cohesive energies of 22 transition metals missed by 0.4 eV per atom on average, and a compound carries its elements' errors in proportion.", "The states at the Fermi level are averaged over about 0.1 eV.", "A label such as Ru1 counts that element's sites, in the structure's order.", "The formation energy is relative to hcp Ru, diamond Ge and diamond Si.", "Our list of phases has no other structure of this formula, so none was compared."], "structure": {"cell": {"a": 2.929, "c": 14.698}, "sites": [["Ru", "1a", 0, 0, 0], ["Ru", "2g", 0, 0, 0.1974], ["Ru", "2g", 0, 0, 0.3943], ["Ge", "1d", 0.5, 0.5, 0.5], ["Si", "2h", 0.5, 0.5, 0.099], ["Si", "2h", 0.5, 0.5, 0.297]], "relaxed_in": "r²SCAN", "before_relaxation": {"source": "a calculated one from the Alexandria database", "space_group": "P4/mmm", "cell": {"a": 2.953, "c": 14.868}, "sites": [["Ru", "1a", 0, 0, 0], ["Ru", "2g", 0, 0, 0.1973], ["Ru", "2g", 0, 0, 0.3936], ["Ge", "1d", 0.5, 0.5, 0.5], ["Si", "2h", 0.5, 0.5, 0.0988], ["Si", "2h", 0.5, 0.5, 0.2968]]}}, "values": {"formation_energy_eV_per_atom": -0.557, "energy_above_hull_meV_per_atom": 25, "cohesive_energy_eV_per_atom": 5.96, "band_gap_eV": 0.0, "states_at_fermi_level_per_eV_per_atom": 0.14, "unenhanced_sommerfeld_coefficient_mJ_per_K2_per_mol_of_atoms": 0.33, "density_g_per_cm3": 9.09, "volume_Å3_per_atom": 12.61, "magnetic_order": "none", "dimensions_of_bonding": 3, "is_polar": false, "nearest_neighbours_Å": {"Ru–Si": 2.52, "Ru–Ge": 2.59}, "neighbours": {"Ru1": "8 Si at 2.53 Å and 6 Ru (2 at 2.90 and 4 at 2.93 Å)", "Ru2": "8 Si (4 at 2.53 and 4 at 2.54 Å) and 6 Ru (1 at 2.89, 1 at 2.90 and 4 at 2.93 Å)", "Ru3": "4 Si at 2.52 Å, 4 Ge at 2.59 Å and 6 Ru (1 at 2.89, 4 at 2.93 and 1 at 3.11 Å)", "Ge": "8 Ru at 2.59 Å, 4 Ge at 2.93 Å and 2 Si at 2.98 Å", "Si1": "8 Ru at 2.53 Å and 6 Si (2 at 2.91 and 4 at 2.93 Å)", "Si2": "8 Ru (4 at 2.52 and 4 at 2.54 Å), 5 Si (1 at 2.91 and 4 at 2.93 Å) and 1 Ge at 2.98 Å"}, "lowest_mixture_of_other_formulas": [{"formula": "RuSi", "space_group": "P2_13", "share_of_atoms": 0.8, "formation_energy_eV_per_atom": -0.66, "structure_is_from": "the Materials Project"}, {"formula": "Ru2Ge3", "space_group": "Pbcn", "share_of_atoms": 0.167, "formation_energy_eV_per_atom": -0.326, "structure_is_from": "the Materials Project"}, {"formula": "Ru", "share_of_atoms": 0.033}], "energy_above_that_mixture_meV_per_atom": 25}, "notes_on_the_results": {"notes": ["The relaxed crystal is itself among the listed phases, one from Alexandria.", "No lower state came from starting with parallel spins.", "Its electrons could fill whole bands, but these overlap the next by at least 1.30 eV."]}, "run_times": {"relaxation_and_ground_state": ["The learned potential PET-MAD, first guess at the structure, which DFT may not use (10 atoms): 16 s on 4 vCPUs (AMD EPYC).", "r²SCAN single point, 5 runs (10 atoms): from 7 s (288 k-points, light settings) to 13 s (676 k-points) on 4 vCPUs (AMD EPYC), summing to 52 s.", "r²SCAN relaxation (10 atoms, 324 k-points, 5 steps): 15 s on 4 vCPUs (AMD EPYC).", "r²SCAN relaxation (10 atoms, 676 k-points, 4 steps): 10 s on 16 vCPUs (AMD EPYC).", "r²SCAN single point with band energies (10 atoms, 507 k-points, bands at 175 k-points): 8 s on 16 vCPUs (AMD EPYC).", "Together these used 10 vCPU-minutes."]}}